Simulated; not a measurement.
{"formula": "YCuSeS", "space_group": "P3m1", "property": "Seebeck coefficient against doping and temperature", "of": {"carriers": "holes"}, "method": {"name": "Boltzmann equation at a constant relaxation time, on r²SCAN's bands with spin–orbit coupling", "program": "The DFT code and BoltzTraP2 26.3.1", "known_error": "In our only tests with gaps over 1 eV in r²SCAN, on three oxides and TiCoSb, whose gaps reach 2.2 eV, it fell short of all 14 measured coefficients, typically by a third."}, "notes": ["BoltzTraP2 interpolated the bands from 493 k-points that symmetry leaves distinct, and misses further points near the edges by about 1 meV.", "Each mass is that of one parabolic band with as many holes and the same conductivity or Seebeck coefficient.", "The values without an axis are for grains of all orientations side by side.", "While one sign of carrier conducts, the coefficient depends on how the relaxation time changes with energy, and not on its length. The second set of values has scattering in proportion to the density of states, which in doped crystals missed measurements by more, nearly always falling short, and sometimes had the wrong sign.", "Doping only moves the Fermi level in the static crystal's bands, which is crude at 10²¹ per cm³. Phonon drag and polarons are left out, and whether the crystal can be so doped or so heated isn't calculated.", "The remaining notes are on the crystal's structure and ground state.", "r²SCAN puts Cu's and Ag's filled d levels too high, so such a compound's gap is typically 0.6 to 1.1 eV too narrow, and can close."], "caution": "Some of these results are doubtful; see the notes after them.", "values": {"net_doping_per_cm3": [1e+18, 1e+19, 1e+20, 1e+21], "seebeck_coefficient_microvolt_per_K": {"300 K": [498, 306, 143, 58], "600 K": [625, 428, 243, 107], "900 K": [697, 502, 310, 147]}, "seebeck_coefficient_with_scattering_by_density_of_states_microvolt_per_K": {"300 K": [396, 211, 78, 28], "600 K": [525, 330, 154, 51], "900 K": [599, 402, 215, 77]}, "seebeck_coefficient_by_axis_microvolt_per_K": {"a": {"300 K": [493, 302, 139, 59], "600 K": [620, 423, 239, 110], "900 K": [695, 501, 309, 151]}, "c": {"300 K": [514, 320, 154, 56], "600 K": [637, 440, 253, 102], "900 K": [702, 504, 311, 138]}}, "conductivity_over_relaxation_time_1e18_per_ohm_m_s": {"300 K": [0.037, 0.36, 3.3, 28], "600 K": [0.032, 0.32, 3.1, 28], "900 K": [0.03, 0.29, 2.9, 27]}, "conductivity_over_relaxation_time_by_axis_1e18_per_ohm_m_s": {"a": {"300 K": [0.042, 0.41, 3.7, 29], "600 K": [0.035, 0.35, 3.3, 29], "900 K": [0.032, 0.31, 3.1, 28]}, "c": {"300 K": [0.027, 0.27, 2.7, 27], "600 K": [0.027, 0.27, 2.7, 25], "900 K": [0.026, 0.25, 2.5, 23]}}, "undoped_seebeck_coefficient_microvolt_per_K": {"900 K": -38}, "undoped_seebeck_coefficient_with_scattering_by_density_of_states_microvolt_per_K": {"900 K": 501}, "undoped_seebeck_coefficient_by_axis_microvolt_per_K": {"a": {"900 K": -204}, "c": {"900 K": 871}}, "undoped_conductivity_over_relaxation_time_1e18_per_ohm_m_s": {"900 K": 0.002}, "undoped_conductivity_over_relaxation_time_by_axis_1e18_per_ohm_m_s": {"a": {"900 K": 0.0026}, "c": {"900 K": 0.00094}}, "undoped_carriers_of_each_sign_per_cm3": {"900 K": 3.5e+16}, "fermi_level_below_the_valence_band_top_eV": {"300 K": [-0.08, -0.01, 0.07, 0.25], "600 K": [-0.23, -0.11, 0.03, 0.23], "900 K": [-0.4, -0.23, -0.04, 0.21]}, "conductivity_mass_in_electron_masses": {"300 K": [0.76, 0.77, 0.84, 1.0], "600 K": [0.88, 0.88, 0.91, 1.0], "900 K": [0.96, 0.96, 0.97, 1.1]}, "seebeck_mass_in_electron_masses": {"300 K": [1.0, 1.1, 1.2, 2.0], "600 K": [1.4, 1.4, 1.5, 2.0], "900 K": [1.6, 1.7, 1.7, 2.0]}, "highest_power_factor_over_relaxation_time_1e10_W_per_m_K2_s": {"300 K": 9.6, "600 K": 32, "900 K": 58}, "doping_at_that_power_factor_per_cm3": {"300 K": 9e+20, "600 K": 1e+21, "900 K": 1e+21}, "seebeck_coefficient_at_that_power_factor_microvolt_per_K": {"300 K": 60, "600 K": 107, "900 K": 147}, "with_a_coefficient_of_at_least_100_microvolt_per_K": {"highest_power_factor_over_relaxation_time_1e10_W_per_m_K2_s": {"300 K": 7.5}, "doping_at_that_power_factor_per_cm3": {"300 K": 2e+20}, "seebeck_coefficient_at_that_power_factor_microvolt_per_K": {"300 K": 102}}, "gap_of_these_bands_eV": 1.45}, "structure": {"cell": {"a": 4.033, "c": 6.194}, "sites": [["Y", "1a", 0, 0, 0], ["Cu", "1b", "1/3", "2/3", 0.413], ["Se", "1c", "2/3", "1/3", 0.2867], ["S", "1b", "1/3", "2/3", 0.7812]], "relaxed_in": "r²SCAN", "starting_structure": "a calculated one, made by putting other elements into a structure from the Materials Project or the Crystallography Open Database and relaxing it with the learned potential PET-OMat"}, "ground_state": {"method": "r²SCAN", "program": "dft", "energy_above_hull_meV_per_atom": 3, "magnetic_order": "none"}, "notes_on_the_results": {"notes": ["The bands have a gap of 1.45 eV, against a gap of 1.49 eV without spin–orbit coupling.", "Within 0.3 eV of their top, the valence bands have maxima at Γ (one valley), at Γ (one valley, 0.03 eV lower) and at Γ (one valley, 0.17 eV lower).", "The undoped values hang on the gap, and the coefficient above all on the assumption that electrons and holes have the same relaxation time. At 900 K the two sets disagree even in its sign, so the bands alone don't settle it. At 900 K they hold only for a perfect crystal, since a real one's defects can outnumber so few carriers. At 300 and 600 K the gap is too wide for the sums to give them.", "The highest power factor is sought among the dopings of 10¹⁷ to 10²¹ per cm³ that give the coefficient the carriers' own sign, and leave the Fermi level within 0.5 eV of the gap. At 600 and 900 K it is still rising at one of those limits. At 300 K its coefficient is under 100 μV/K in size, so the carriers' own conduction of heat would leave a poor thermoelectric."]}, "run_times": {"this_property": ["r²SCAN+SOC single point with band energies, 2 runs (4 atoms, 144 k-points): 9 s (bands at 3 k-points) and 19 s (bands at 54 k-points) on 4 vCPUs (AMD EPYC).", "r²SCAN+SOC single point with band energies, 2 runs (4 atoms, 144 k-points): 13 s (bands at 258 k-points) and 16 s (bands at 218 k-points) on 16 vCPUs (AMD EPYC).", "BoltzTraP2, band interpolation and Boltzmann transport (4 atoms, 12 bands, 493 irreducible k-points): 33 s on 4 vCPUs (AMD EPYC).", "BoltzTraP2, band interpolation and search for valleys (4 atoms, 12 bands, 493 irreducible k-points): 31 s on 4 vCPUs (AMD EPYC).", "Together these used 14 vCPU-minutes."]}}